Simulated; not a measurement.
{"formula": "C10H12N2O11S2U", "space_group": "P-1", "property": "effective masses", "method": {"name": "r²SCAN+rVV10 without spin–orbit coupling or phonons, as the bare bands' conductivity masses, averaged over each edge's carriers at 300 K", "program": "The DFT code and BoltzTraP2 26.3.1"}, "notes": ["A carrier's mass is the harmonic mean over directions.", "The distance to the next band is the least at one k-point, among the states within 0.1 eV of the edge.", "A density-of-states mass gives the effective density of states at 300 K, and can lie under the conductivity mass where a band isn't parabolic.", "Values are capped at 50 mₑ. A heavier mass is only rough, and the interpolation's noise can make it far too light.", "In reality an actinide's 5f bands are much changed by spin–orbit coupling and by correlation, which are left out, so the figures for any edge that is made of them are only a rough guide.", "Coordinates of k are in the reciprocal axes of the conventional cell.", "The remaining notes are on the crystal's structure and ground state.", "The gap in r²SCAN+rVV10 is typically 20 to 30% too narrow, by our tests.", "With spin–orbit coupling a gap in r²SCAN+rVV10 is usually too narrow, so it needn't be nearer the real one than the gap without."], "caution": "Some of these results are doubtful; see the notes after them.", "structure": {"cell": {"a": 6.93, "b": 7.541, "c": 15.882, "alpha": 78.73, "beta": 80.27, "gamma": 80.47}, "sites": [["N", "2i", 0.0329, 0.2194, 0.4827], ["N", "2i", 0.2155, 0.5615, 0.1058], ["H", "2i", 0.0071, 0.1292, 0.3011], ["H", "2i", 0.049, 0.5385, 0.8813], ["H", "2i", 0.0694, 0.1762, 0.4206], ["H", "2i", 0.1518, 0.4725, 0.7305], ["H", "2i", 0.2321, 0.1462, 0.2991], ["H", "2i", 0.248, 0.2344, 0.6529], ["H", "2i", 0.2489, 0.5333, 0.0441], ["H", "2i", 0.2605, 0.7117, 0.5353], ["H", "2i", 0.3234, 0.1521, 0.5037], ["H", "2i", 0.3607, 0.617, 0.3888], ["H", "2i", 0.3988, 0.7452, 0.2432], ["H", "2i", 0.4785, 0.6658, 0.0948], ["U", "2i", 0.3293, 0.8863, 0.8646], ["C", "2i", 0.0115, 0.439, 0.7664], ["C", "2i", 0.0421, 0.5215, 0.1511], ["C", "2i", 0.0635, 0.6853, 0.3566], ["C", "2i", 0.117, 0.6412, 0.2686], ["C", "2i", 0.1322, 0.2528, 0.6128], ["C", "2i", 0.1563, 0.719, 0.4905], ["C", "2i", 0.1765, 0.2046, 0.5316], ["C", "2i", 0.209, 0.6699, 0.4099], ["C", "2i", 0.2961, 0.6808, 0.2192], ["C", "2i", 0.3425, 0.6398, 0.1368], ["O", "2i", 0.0157, 0.0632, 0.1076], ["O", "2i", 0.1167, 0.0985, 0.3354], ["O", "2i", 0.1696, 0.2968, 0.0007], ["O", "2i", 0.2149, 0.816, 0.7406], ["O", "2i", 0.2811, 0.9734, 1.0001], ["O", "2i", 0.329, 0.1149, 0.8083], ["O", "2i", 0.3297, 0.6568, 0.9221], ["O", "2i", 0.3431, 0.1112, 0.1151], ["O", "2i", 0.4133, 0.5788, 0.6666], ["O", "2i", 0.4448, 0.8959, 0.6081], ["O", "2i", 0.4464, 0.2393, 0.2523], ["S", "2i", 0.2011, 0.1181, 0.0537], ["S", "2i", 0.4097, 0.7604, 0.6856]], "relaxed_in": "r²SCAN+rVV10", "starting_structure": "a measured one from the Crystallography Open Database"}, "values": {"electron_mass_mₑ": "over 50", "electron_masses_by_direction_mₑ": {"along a": "over 50", "at 9° from b": "over 50", "normal to the ab plane": "over 50"}, "electron_density_of_states_mass_mₑ": 37, "effective_density_of_conduction_states_at_300_K_per_cm3": 5.8e+21, "conduction_bottom_at": "zone-boundary point k = (0.5, 0, 0.5)", "distance_to_the_next_conduction_band_eV": 0.0, "hole_mass_mₑ": "over 50", "hole_masses_by_direction_mₑ": {"at 14° from [1−10]": "over 50", "at 14° from the normal to the ab plane": "over 50", "at 11° from [110]": "over 50"}, "hole_density_of_states_mass_mₑ": 23, "effective_density_of_valence_states_at_300_K_per_cm3": 2.7e+21, "valence_top_at": "zone-boundary point k = (0.5, 0, 0.5)", "distance_to_the_next_valence_band_eV": 0.0}, "ground_state": {"method": "r²SCAN+rVV10", "program": "dft", "energy_above_hull_meV_per_atom": 155, "magnetic_order": "none"}, "notes_on_the_results": {"notes": ["Electrons, whose edge lies at the zone-boundary point k = (0.5, 0, 0.5): 97 mₑ along a, 11000 at 9° from b and over 100000 normal to the ab plane, with a harmonic mean of 290. Their density-of-states mass, with all bands and valleys, is 37.5 mₑ. Two bands meet at the edge, to within 5 meV.", "Holes, whose edge lies at the zone-boundary point k = (0.5, 0, 0.5): 140 mₑ at 14° from [1−10], 210 at 14° from the normal to the ab plane and 320 at 11° from [110], with a harmonic mean of 200. Their density-of-states mass, with all bands and valleys, is 22.6 mₑ. At the edge's own wavevector, the next band lies 0.01 eV lower. Among the states within 0.1 eV of the edge, that vertical distance falls to zero.", "With spin–orbit coupling the conduction bottom is at Γ, so the electrons' masses may differ from these.", "The interpolation failed our checks on a uniform k-mesh of 72 points, so these masses are from one of 192, with any finer points near the band edges.", "The remaining notes are on the crystal's structure and ground state.", "The ground state's band edges weren't searched for again with spin–orbit coupling, so its gap with that may be too wide."], "on_the_method": {"known_error": "We have no test on bands as narrow as its electrons' and holes', whose masses depend strongly on the functional, and whose real carriers often hop as small polarons."}}, "run_times": {"this_property": ["r²SCAN+rVV10 single point with band energies, 10 runs (76 atoms, 18 k-points): from 9 s (bands at 2 k-points) to 1.7 min (bands at 320 k-points) on 16 vCPUs (AMD EPYC), summing to 9.0 min.", "BoltzTraP2, band interpolation and Boltzmann transport, 2 runs (76 atoms, 18 bands): 4 s (38 irreducible k-points) and 5 s (139 irreducible k-points) on 4 vCPUs (AMD EPYC).", "Together these used 2.4 vCPU-hours."]}}